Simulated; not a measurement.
{"formula": "MoRu6Al5", "space_group": "Cmmm", "property": "Mössbauer parameters", "of": {"nucleus": "99Ru"}, "method": {"name": "r²SCAN", "program": "dft", "known_error": "In our tests its isomer shifts missed 11 measured ones by 0.06 mm/s on average, of a range of 1.9."}, "notes": ["The parameters are for atoms at rest. Velocities are for the γ ray of 89.4 keV. The coupling is eQVzz, for the excited level's tabulated quadrupole moment Q of +231 mb (Stone, IAEA, INDC(NDS)-0833, 2021). A site's number counts its element's sites in the structure's order.", "The isomer shift is against Ru metal, from the density at the nucleus by a straight line that is fitted to the measured shifts of 11 sites. Four of those are complex ions, which we calculated in salts of our own choice. We haven't compared this nucleus's calculated couplings with measured ones.", "Where the asymmetry is near 1, the signs and Vzz's axis say little."], "values": {"sites": {"Ru1": {"isomer_shift_mm_per_s": -0.29, "quadrupole_coupling_mm_per_s": 0.17, "Vzz_1e21_V_per_m2": 2.19, "asymmetry": 0.94, "Vzz_axis": "along a"}, "Ru2": {"isomer_shift_mm_per_s": -0.36, "quadrupole_coupling_mm_per_s": 0.15, "Vzz_1e21_V_per_m2": 2.0, "asymmetry": 0.63, "Vzz_axis": "along its bonds to Al and Mo"}}, "mean_isomer_shift_mm_per_s": -0.34}, "structure": {"cell": {"a": 4.249, "b": 12.706, "c": 6.012}, "sites": [["Mo", "2a", 0, 0, 0], ["Ru", "4l", 0, 0.5, 0.2518], ["Ru", "8n", 0, 0.1665, 0.2513], ["Al", "2d", 0, 0, 0.5], ["Al", "4i", 0, 0.3322, 0], ["Al", "4j", 0, 0.3341, 0.5]], "relaxed_in": "r²SCAN", "starting_structure": "a guess, made by putting other elements into a known structure and scaling its cell"}, "ground_state": {"method": "r²SCAN", "program": "dft", "energy_above_hull_meV_per_atom": 0, "magnetic_order": "none"}, "notes_on_the_results": {"notes": ["At Ru1, a coarser mesh of k-points changes the quadrupole coupling by 0.02 mm/s.", "By Löwdin's projections, Ru1's d orbitals hold 7.51 electrons, and dxy + dx²−y² − (dxz + dyz)/2 − dz² is +0.13, with z along the axis of Vzz; Ru2's d orbitals hold 7.56 electrons, and dxy + dx²−y² − (dxz + dyz)/2 − dz² is +0.13, with z along the axis of Vzz. These counts move charge from anions to cations, so they compare only between sites with like neighbours, and to about 0.03 electron. A positive imbalance makes Vzz more positive, but uneven p orbitals, which aren't counted, often outweigh it."]}, "run_times": {"this_property": ["r²SCAN single point with electric field gradients (12 atoms, 1,152 k-points): 6 s on 16 vCPUs (AMD EPYC).", "r²SCAN single point with electric field gradients (12 atoms, 540 k-points): 22 s on 4 vCPUs (AMD EPYC).", "r²SCAN single point (12 atoms, 540 k-points): 27 s on 4 vCPUs (Intel Xeon).", "Together these used 4.9 vCPU-minutes."]}}